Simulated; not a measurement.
{"formula": "MgF2", "space_group": "P4_2/mnm", "property": "barrier to an ion's migration", "of": {"ion": "F", "charge": -1, "mechanism": "vacancy", "path": "the easiest"}, "method": {"name": "r²SCAN in a supercell, on paths from nudged elastic bands in the learned potential PET-MAD", "program": "The DFT code, with UPET 0.3.1 and ASE 3.30 for the paths", "known_error": "For halide vacancies in seven simple salts in our tests, plain r²SCAN missed measured barriers by about 0.15 eV on average, and made the fluorides' too low."}, "notes": ["The barrier is the least energy, above the lowest form of one isolated vacancy, at which the hops that were found join into an endless path. The energy to make the vacancy, its binding to other defects, and zero-point motion are left out.", "The supercell has 48 atoms and repeats every 8.9 Å, with the crystal's lattice held. The vacancy is made by removing F⁻, against a uniform background charge, so no polaron goes with it.", "The potential's own figures and the size corrections come from structures that the learned potential PET-MAD relaxed and DFT didn't. The potential was trained on r²SCAN, and has no notion of charge.", "Each energy has its own size correction, for the strain between the defect and its periodic copies, which the potential finds in a cell of 288 atoms.", "The search follows a limited number of forms and hops, and can miss a lower path.", "Fixed settings of the search for hops, unless a run says otherwise: BFGS relaxes the defect's forms to 0.015 eV/Å or for 150 steps, whichever comes first. Each hop is first relaxed halfway along, in up to 5 of the roomiest ways past the atoms in between. Only hops that may bear on a barrier, and a few more, get a band, by one of those ways. Another way gets one only if its middle lies below that band's top, so a lower way can be missed. A band starts with 5 to 9 images between its ends, and has springs of 1 eV/Å² and the improved tangent. FIRE moves it to 0.3 eV/Å or for 25 steps, and then, with its top image climbing and looser limits for the others, to 0.04 eV/Å or for 80 steps. A band that passes a resting place is split there. A top image that hasn't settled is then moved on its own, by BFGS. A hop is given up if its ends relax to other places, if over 0.12 eV/Å is left on its top image, or if an atom jumps over 2.2 Å between images. In a larger cell BFGS relaxes each form and saddle to 0.01 eV/Å or for 110 steps, with a saddle kept from moving along its unstable mode, or along its band if none is found. It counts as lost there if its fastest atom's distance to one of its 4 nearest neighbours changes by over 0.3 Å. Any band still running 120 minutes into the search is stopped, and so is any relaxation at 180 minutes.", "Fixed settings of the denser bands in PET-MAD: up to 12 hops that still have no saddle, and may decide the easiest path or the barrier that was asked for, get such bands from two starts, and keep the lower. Those have 7 to 35 images between their ends, whatever number the run has set, and springs of 5 eV/Å². FIRE moves them whole for up to 250 steps, and only then do their top images climb, by BFGS. They are given up 220 minutes into the search, and in this potential the search's other two limits on time are 180 minutes longer than usual.", "Fixed settings of DFT's correction of a hop: it takes up to 10 quasi-Newton steps, which start from the potential's force constants and move no atom over 0.2 Å. They end once the next is predicted to change the energy by under 0.02 eV, or 0.06 after the last that is allowed, and that change is added. A saddle whose first forces reach 0.15 eV/Å (rms) is also tested by a step off it, if any step is left.", "The remaining notes are on the crystal's structure and ground state.", "The gap of a halide in r²SCAN is typically 25 to 35% too narrow, by our tests."], "values": {"barrier_eV": 0.75, "path_crosses_the_crystal": "in all three directions", "hops_calculated_in_DFT": [{"between": "two F sites", "length_Å": 2.81, "saddle_above_the_lowest_form_eV": 0.75}], "neighbours_of_the_moving_ion": {"at_the_limiting_saddle": "2 Mg at 1.89 to 2.21 Å, 1 more Mg at 2.44 Å and 5 F at 2.46 to 2.81 Å", "nearest_other_atom_there": "Mg at 2.94 Å", "nearest_Mg_there_had_they_not_moved": "1.70 to 2.30 Å", "nearest_Mg_when_it_is_on_its_lattice_site": "3 at 1.99 Å"}, "size_correction_in_the_barrier_eV": -0.02, "by_the_learned_potential_alone": {"barrier_eV": 0.8, "energies_along_the_limiting_hop_without_size_correction_eV": [0.0, 0.18, 0.63, 0.83, 0.62, 0.28, 0.0], "limiting_hop_bows_by_Å": 0.3}}, "structure": {"cell": {"a": 4.622, "c": 3.046}, "sites": [["Mg", "2a", 0, 0, 0], ["F", "4f", 0.303, 0.303, 0]], "relaxed_in": "r²SCAN", "starting_structure": "a calculated one from the Materials Project"}, "ground_state": {"method": "r²SCAN", "program": "dft", "energy_above_hull_meV_per_atom": 0, "magnetic_order": "none"}, "notes_on_the_results": {"notes": ["For the vacancy, DFT's energy is that of a structure which the potential relaxed and DFT didn't, since DFT's forces on it were already small.", "On the potential's vacancy and saddle, r²SCAN found forces of 0.08 eV/Å (rms). Relaxing the saddle in r²SCAN moved atoms by up to 0.04 Å. That took 1 step for the saddle.", "Of 6 candidate hops, the potential has a finished band for 4. With no correction for the cell's size, it has the limiting hop's top at 0.83 eV. The lowest hops that this calculation left to the potential are one of 2.58 Å along ⟨110⟩, with its top at 0.93 eV; one of 3.05 Å along c, at 1.38 eV; one of 3.34 Å in the ab plane, at 1.74 eV. Those with no finished band include one of 3.99 Å, whose roughly relaxed middle lies at 4.27 eV.", "In the supercell the potential has 0.83 eV for the saddle that limits its own easiest path, and on the same structures, with no atom moved, a second potential, PET-OMat, has 0.88 eV.", "The remaining notes are on the crystal's structure and ground state.", "The crystal's relaxation began in space group Pnnm with 6 atoms in the primitive cell, and ended within 0.03 Å of the higher symmetry of space group P4_2/mnm."]}, "run_times": {"this_property": ["The learned potential PET-MAD, relaxations and nudged elastic bands for a vacancy's hops, then single points of the smaller cell in PET-OMat (47 atoms, at least 4 paths, minima and saddles relaxed again with 287 atoms): 2.9 min on 16 vCPUs (AMD EPYC).", "The learned potential PET-MAD, finite-difference Hessian to precondition DFT's steps, 2 runs (47 atoms): 46 s each on 4 vCPUs (AMD EPYC).", "r²SCAN single point, 3 runs (47 atoms, 1 k-point, charged cell): 9 to 10 s each on 4 vCPUs (AMD EPYC), summing to 28 s.", "Together these used 55 vCPU-minutes."]}}